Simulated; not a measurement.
{"material": "amorphous Si₅₃Al₃₃Mg₁₄ oxide", "family": "silicate glasses and oxynitrides", "design": {"base": "Si", "second": "Al", "second_percent": 33, "third": "Mg", "third_percent": 14, "fourth": null, "fourth_percent": 0, "nitrogen": 0}, "nominal_atomic_percent": {"Al": 12.24, "Mg": 5.19, "O": 62.89, "Si": 19.67}, "method": "One cell of this glass, which learned potentials quenched from the melt and DFT then relaxed. One cell's values scatter about the glass's. Springs kept the hot anions from pairing. So fast a quench leaves more disorder than a real glass has, and the composition may really crystallise or unmix. VASP then calculated the cells in r²SCAN+rVV10 at one k-point, without spin. A cell counts as relaxed if no force is over 0.15 eV/Å. A learned potential proposes how the ions follow a strain or a field, and directions in which it slides are pinned. That can leave one cell's modulus a fifth too high. The moduli are Voigt's averages, an upper bound. Neighbours are counted within 1.32 times the cation's usual distance to its three nearest anions, and their means are over the cations. The mean bond length averages each kind of bond's median. The formation energy is from the elements' crystals and molecules, whose runs had their own cutoff and k-meshes, with no correction. The electrons' responses are plain r²SCAN's. The spectrum is of independent electrons on a finer mesh, with the empty bands raised by HSE06's shift. Tauc's line is fitted where α is 30,000 to 200,000 per cm, and no gap is given where it ends well below the cells' lowest transitions. The index is at 633 nm, from ε∞ in a finite field, with that spectrum's dispersion.", "check_against_measurements": {"summary": "Against measurements on dense films and bulk glasses of oxides and oxynitrides, this method's mean error, and its root-mean-square error in a change, were: density 1% low and 5% (45 cases); Young's modulus 18% low and 21% (29 cases); index 1% high and 3% (34 cases); dielectric constant κ 3% low and 37% (76 cases); Tauc gap 13% low and 23% (31 cases, and 1 with no value). Over amorphous materials of all sorts, they were 1% high and 2% for 50 bond lengths, and 1% high and 13% for 53 coordination numbers. No formation energy or thermal conductivity was compared.", "properties": {"density": {"bar": "met", "least_change_taken_as_resolved": "12%"}, "Young's modulus": {"bar": "missed, with an error in a change of 21% (23% among films), against a bar of 11% and 64% for predicting no change", "least_change_taken_as_resolved": "26%"}, "refractive index": {"bar": "missed, with an error in a change of 4.1% among films, against a bar of 3.5% and 19% for predicting no change", "least_change_taken_as_resolved": "7%"}, "dielectric constant κ": {"bar": "missed, with an error in a change of 37% (45% among films), against a bar of 15% and 90% for predicting no change", "least_change_taken_as_resolved": "57%"}, "Tauc gap": {"bar": "missed, with an error in a change of 23%, against a bar of 9% and 39% for predicting no change", "least_change_taken_as_resolved": "26%"}, "mean bond length": {"bar": "missed, with an error in a change of 2.7% among films, against a bar of 2% and 22% for predicting no change", "least_change_taken_as_resolved": "4%"}, "mean coordination number": {"bar": "missed, with an error in a change of 13% (15% among films), against a bar of 10% and 69% for predicting no change", "least_change_taken_as_resolved": "17%"}}}, "atoms_in_the_cell": {"Al": 12, "Mg": 5, "O": 61, "Si": 19}, "density_g_per_cm3": 2.642, "youngs_modulus_gpa": 86.853, "mean_coordination": 4.25, "mean_bond_length_angstrom": 1.756, "formation_energy_ev_per_atom": -3.051, "static_dielectric_constant": 5.987, "refractive_index": 1.559, "tauc_gap_ev": 6.474, "bulk_modulus_gpa": 59.598, "shear_modulus_gpa": 34.544, "electronic_dielectric_constant": 2.401, "hse06_gap_between_levels_at_gamma_ev": 5.622, "failures": [], "structure_from_the_learned_potential": {"cubic_cell_side_angstrom": 10.731, "positions_angstrom": {"Al": [[2.356, 1.233, 9.46], [1.136, 4.538, 5.67], [6.028, 5.712, 0.433], [3.173, 5.75, 3.506], [7.395, 1.028, 9.171], [0.976, 0.283, 3.633], [1.595, 3.158, 3.045], [9.329, 5.843, 10.406], [6.496, 8.825, 2.374], [5.346, 3.31, 1.946], [1.617, 10.272, 6.83], [4.43, 3.313, 4.536]], "Mg": [[3.048, 6.545, 9.161], [10.008, 2.875, 9.117], [4.613, 1.383, 7.721], [0.17, 6.746, 7.482], [9.832, 7.731, 1.989]], "O": [[2.093, 5.26, 6.988], [10.436, 5.556, 5.855], [3.901, 6.925, 7.265], [1.887, 8.536, 6.586], [4.401, 4.715, 5.622], [7.183, 4.461, 7.453], [4.438, 1.858, 1.319], [8.264, 9.012, 2.353], [5.929, 8.697, 3.984], [7.867, 0.619, 3.744], [7.394, 5.635, 9.984], [5.842, 7.353, 1.542], [3.206, 7.013, 4.751], [6.819, 2.008, 1.337], [9.119, 0.624, 1.502], [3.199, 6.655, 2.023], [10.346, 7.006, 3.636], [5.068, 4.157, 0.134], [8.526, 2.067, 10.166], [2.678, 0.433, 7.924], [3.955, 2.187, 6.086], [1.326, 2.854, 6.049], [9.326, 5.798, 8.529], [4.529, 6.657, 10.428], [1.654, 3.651, 1.415], [10.254, 10.051, 3.566], [10.546, 4.503, 10.326], [2.267, 0.171, 0.037], [5.79, 2.495, 3.676], [1.921, 0.371, 5.263], [2.169, 10.247, 2.641], [8.941, 5.886, 1.431], [4.298, 4.387, 3.045], [8.633, 4.957, 3.875], [4.386, 4.729, 8.325], [7.414, 2.555, 5.531], [3.763, 2.355, 9.282], [1.73, 4.725, 3.996], [7.115, 7.059, 7.752], [10.672, 10.669, 7.043], [4.358, 9.166, 6.03], [9.827, 7.52, 10.645], [5.946, 0.59, 10.044], [8.367, 10.501, 8.537], [8.969, 3.3, 1.827], [2.536, 4.645, 9.972], [9.108, 2.679, 7.538], [6.713, 4.686, 1.859], [1.076, 8.687, 0.832], [1.085, 2.456, 9.739], [3.684, 8.927, 0.828], [10.728, 9.602, 9.322], [1.259, 7.294, 9.156], [6.562, 1.947, 7.899], [5.81, 0.405, 5.272], [9.407, 8.377, 7.359], [2.954, 2.407, 3.955], [5.881, 10.286, 1.728], [8.333, 7.009, 5.422], [7.047, 9.182, 6.305], [0.49, 1.903, 3.343]], "Si": [[7.631, 2.92, 7.082], [6.763, 1.488, 4.522], [7.708, 5.686, 8.341], [3.299, 7.928, 6.044], [9.738, 9.882, 8.054], [3.736, 5.302, 6.925], [8.305, 4.705, 2.317], [3.993, 3.891, 9.675], [8.421, 2.001, 1.061], [5.625, 0.869, 0.882], [2.315, 9.776, 1.145], [1.254, 3.833, 10.65], [4.21, 7.447, 1.102], [5.783, 9.509, 5.328], [9.486, 6.16, 4.628], [7.959, 7.93, 6.671], [0.419, 8.281, 10.13], [2.473, 1.911, 5.458], [8.897, 10.46, 2.853]]}}, "structure_relaxed_by_dft": {"cubic_cell_side_angstrom": 10.711, "positions_angstrom": {"Al": [[2.346, 1.236, 9.442], [1.138, 4.523, 5.675], [6.022, 5.698, 0.44], [3.156, 5.738, 3.49], [7.372, 1.031, 9.155], [0.99, 0.275, 3.631], [1.597, 3.146, 3.042], [9.304, 5.839, 10.39], [6.482, 8.799, 2.364], [5.328, 3.307, 1.938], [1.609, 10.248, 6.815], [4.434, 3.315, 4.528]], "Mg": [[3.032, 6.553, 9.132], [9.985, 2.888, 9.099], [4.609, 1.375, 7.724], [0.164, 6.747, 7.468], [9.802, 7.71, 1.989]], "O": [[2.108, 5.245, 6.981], [10.422, 5.541, 5.857], [3.903, 6.915, 7.25], [1.871, 8.509, 6.581], [4.425, 4.712, 5.608], [7.17, 4.459, 7.422], [4.414, 1.853, 1.323], [8.246, 8.989, 2.349], [5.908, 8.659, 3.97], [7.87, 0.624, 3.728], [7.386, 5.607, 9.97], [5.835, 7.334, 1.526], [3.19, 6.995, 4.735], [6.799, 1.997, 1.334], [9.104, 0.61, 1.48], [3.193, 6.643, 2.01], [10.329, 6.992, 3.636], [5.061, 4.145, 0.146], [8.504, 2.073, 10.139], [2.671, 0.427, 7.911], [3.968, 2.188, 6.088], [1.334, 2.841, 6.058], [9.312, 5.796, 8.511], [4.522, 6.629, 10.394], [1.66, 3.651, 1.418], [10.252, 10.019, 3.548], [10.521, 4.508, 10.317], [2.257, 0.183, 0.042], [5.783, 2.499, 3.658], [1.93, 0.363, 5.254], [2.195, 10.222, 2.65], [8.92, 5.874, 1.436], [4.275, 4.38, 3.032], [8.62, 4.935, 3.884], [4.4, 4.717, 8.313], [7.406, 2.549, 5.511], [3.751, 2.353, 9.27], [1.723, 4.708, 3.997], [7.088, 7.054, 7.754], [10.645, 10.649, 7.014], [4.336, 9.153, 6.012], [9.791, 7.518, 10.631], [5.919, 0.586, 10.017], [8.334, 10.483, 8.514], [8.953, 3.284, 1.836], [2.531, 4.648, 9.948], [9.108, 2.682, 7.508], [6.696, 4.674, 1.87], [1.073, 8.678, 0.836], [1.079, 2.459, 9.721], [3.676, 8.91, 0.794], [10.699, 9.603, 9.309], [1.243, 7.286, 9.141], [6.551, 1.953, 7.881], [5.793, 0.401, 5.232], [9.384, 8.362, 7.352], [2.956, 2.402, 3.957], [5.865, 10.258, 1.723], [8.31, 6.987, 5.424], [7.026, 9.171, 6.287], [0.492, 1.89, 3.339]], "Si": [[7.624, 2.918, 7.058], [6.756, 1.486, 4.499], [7.692, 5.674, 8.325], [3.285, 7.909, 6.031], [9.71, 9.872, 8.034], [3.754, 5.288, 6.912], [8.287, 4.692, 2.325], [3.99, 3.89, 9.66], [8.403, 1.993, 1.055], [5.599, 0.863, 0.88], [2.315, 9.76, 1.145], [1.251, 3.836, 10.632], [4.203, 7.431, 1.082], [5.763, 9.487, 5.306], [9.469, 6.144, 4.632], [7.933, 7.917, 6.666], [0.406, 8.277, 10.117], [2.484, 1.901, 5.462], [8.893, 10.434, 2.841]]}}, "run_times": ["melt and quench on the learned potential PET-MAD-S 1.6 (with VASP's single points, to correct its pressure), 6 runs (97 to 100 atoms): 5,001 to 7,138 s each on 4 vCPUs (AMD EPYC).", "r²SCAN+rVV10 relaxation in VASP, 6 runs (97 to 100 atoms): 195 to 387 s each on 16 vCPUs (AMD EPYC, Intel Xeon).", "r²SCAN response to a field in VASP, 4 runs (97 to 100 atoms): 405 to 1,114 s each on 16 vCPUs (AMD EPYC, Intel Xeon).", "r²SCAN response to a field in VASP (again, by damped steps, as the Born charges had missed their sum rule) (100 atoms): 1,058 s on 16 vCPUs (Intel Xeon).", "r²SCAN+rVV10 force constants in VASP, 4 runs (97 to 100 atoms): 223 to 384 s each on 16 vCPUs (AMD EPYC, Intel Xeon).", "r²SCAN+rVV10 elastic constants in VASP, 6 runs (97 to 100 atoms): 590 to 963 s each on 16 vCPUs (AMD EPYC, Intel Xeon).", "HSE06 levels in VASP, 4 runs (97 to 100 atoms): 101 to 153 s each on 16 vCPUs (AMD EPYC, Intel Xeon).", "r²SCAN optical spectrum in VASP, 4 runs (97 to 100 atoms): 390 to 516 s each on 16 vCPUs (AMD EPYC, Intel Xeon)."]}